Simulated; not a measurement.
{"formula": "CrAsSe", "space_group": "P2_13", "property": "lattice thermal conductivity", "of": {"temperature_K": 300}, "method": {"name": "the phonons' Boltzmann equation with three-phonon, four-phonon and isotope scattering but none by spins, and wave-like tunnelling between branches, on forces from r²SCAN", "program": "The DFT code, phono3py 4.13 and FourPhonon 1.3, with our own scripts for the force constants", "known_error": "In our test of r²SCAN near 300 K on 44 crystals that are bonded in three dimensions, it lay typically 13% above single crystals' measured values and 50% above polycrystals', and one in ten was off by a factor of 2. None of those was a metal or a magnet, or held hydrogen."}, "notes": ["The conductivity is a mean over directions, for the perfect lattice as it is at 0 K, whether or not that survives to this temperature.", "The force constants were fitted to the forces in 90 randomly displaced supercells, with Born charges found by perturbation theory with PBEsol+U, on the crystal as relaxed in that, with a U of 2.8 eV on Cr.", "The forces are those of the ferromagnetic state that was calculated, at 0 K. Heat that the spins carry is left out, and so is their scattering of phonons. That scattering would lower the lattice's part, above all where the spins are disordered. In our test at 300 K, MnF₂, MnO and MnTe, and NiO and Fe₂O₃ with a U, came out at 0.7 to 1.4 times their measured conductivities, but Cr₂O₃ at 3.4 times.", "The strongest bonds set the cubic forces' share, which says little of a loosely held atom.", "The carriers' medians are weighted by the heat that each mode carries, and that of the free path needn't be the product of the other two. These medians follow whichever modes still carry the heat, so more scattering can raise them.", "Branches are counted from the lowest at each wavevector.", "The phonons' mesh has 729 wavevectors, and a listed mode's share of the heat is that of all its equivalent wavevectors together. The modes nearest Γ also stand for the longer waves that the mesh misses, so their shares, and those of the lowest frequencies, depend on the mesh.", "Tunnelling between branches is in the conductivity, and is left out of the shares of the heat and of the medians.", "The grains' walls are taken to scatter every phonon.", "The crystal is taken as perfectly ordered, and any mixing of its elements on one kind of site, as in a solid solution, would usually lower the conductivity, and greatly if their masses differ widely.", "The heat capacity and the diffusivity too are the vibrations' alone.", "Wavevectors q are in the reciprocal axes of the conventional cell.", "The remaining notes are on the crystal's structure and ground state.", "r²SCAN can choose the wrong magnetic order, or give one to a crystal that really has none."], "caution": "The crystal's structure or ground state is in some doubt; see the notes after the results.", "structure": {"cell": {"a": 6.126}, "sites": [["Cr", "4a", 0.0024, 0.0024, 0.0024], ["As", "4a", 0.6161, 0.6161, 0.6161], ["Se", "4a", 0.3875, 0.3875, 0.3875]], "relaxed_in": "r²SCAN", "starting_structure": "a calculated one from the Alexandria database"}, "values": {"conductivity_W_per_m_K": 19, "isotopically_pure_conductivity_W_per_m_K": 20, "conductivity_in_100_nm_grains_W_per_m_K": 9.3, "frequency_below_which_heat_is_carried_in_100_nm_grains_cm-1": {"50%": 85, "90%": 151}, "percent_of_heat_by_the_lowest_three_branches_in_100_nm_grains": 61, "lattice_thermal_diffusivity_mm2_per_s": 9.6, "isochoric_heat_capacity_MJ_per_m3_K": 2.01, "heat_carriers": {"median_free_path_nm": 120, "median_speed_km_per_s": 2.8, "median_lifetime_ps": 39, "percent_of_heat_capacity_that_carries_half_the_heat": 1.7}, "frequency_below_which_heat_is_carried_cm-1": {"50%": 66, "90%": 126}, "percent_of_heat_by_frequency_cm-1": {"0 to 40": 16, "40 to 60": 28, "60 to 80": 21, "80 to 100": 14, "100 to 120": 8, "120 to 140": 5, "140 to 160": 4, "over 160": 3}, "percent_of_heat_by_branch": {"1": 31, "2": 23, "3": 23, "4": 5, "5": 3, "6": 1, "7 to 36": 14}, "modes_that_carry_the_most_heat": [{"branch": 3, "at": "q = (1/9, 1/9, 0)", "equivalent_wavevectors": 12, "frequency_cm-1": 45, "speed_km_per_s": 5.1, "lifetime_ps": 100, "percent_of_heat": 6.4}, {"branch": 3, "at": "q = (1/9, 0, 0)", "equivalent_wavevectors": 6, "frequency_cm-1": 34, "speed_km_per_s": 5.5, "lifetime_ps": 78, "percent_of_heat": 3.3}, {"branch": 3, "at": "q = (1/9, 1/9, 1/9)", "equivalent_wavevectors": 8, "frequency_cm-1": 53, "speed_km_per_s": 4.9, "lifetime_ps": 86, "percent_of_heat": 3.0}, {"branch": 2, "at": "q = (2/9, 1/9, 1/9)", "equivalent_wavevectors": 24, "frequency_cm-1": 48, "speed_km_per_s": 3.1, "lifetime_ps": 73, "percent_of_heat": 2.6}, {"branch": 1, "at": "q = (2/9, 1/9, 1/9)", "equivalent_wavevectors": 24, "frequency_cm-1": 45, "speed_km_per_s": 2.9, "lifetime_ps": 79, "percent_of_heat": 2.5}, {"branch": 3, "at": "q = (2/9, 1/9, 1/9)", "equivalent_wavevectors": 24, "frequency_cm-1": 75, "speed_km_per_s": 4.5, "lifetime_ps": 29, "percent_of_heat": 2.1}, {"branch": 1, "at": "q = (1/9, 1/9, 0)", "equivalent_wavevectors": 12, "frequency_cm-1": 25, "speed_km_per_s": 2.9, "lifetime_ps": 92, "percent_of_heat": 1.9}, {"branch": 1, "at": "q = (2/9, 0, 1/9)", "equivalent_wavevectors": 12, "frequency_cm-1": 40, "speed_km_per_s": 2.9, "lifetime_ps": 120, "percent_of_heat": 1.8}], "heat_capacity_weighted_anharmonic_linewidth_percent_of_frequency": 0.33, "cubic_forces_at_classical_thermal_displacements_percent_of_harmonic": 16, "four_phonon_percent_of_heat_carrying_phonons_scattering": 4, "tunnelling_percent_of_conductivity": 1}, "ground_state": {"method": "r²SCAN", "program": "dft", "energy_above_hull_meV_per_atom": 39, "magnetic_order": "ferromagnetic"}, "notes_on_the_results": {"notes": ["The conductivity would be 4% higher without four-phonon scattering, and 1% lower in the relaxation-time approximation.", "Our own correction for the longest sound waves, which phono3py's mesh samples poorly, gives 8% of the conductivity.", "By the fitted force constants, the lowest optical mode at Γ is 104 cm⁻¹, with 41% of its kinetic energy on Se, 39% on As and 20% on Cr; and the lowest mode of the waves that double the cell, at X, is 73 cm⁻¹, moving the atoms mostly across the wavevector, with 39% of its kinetic energy on Se, 39% on As and 22% on Cr. A mode can be low because its atoms are heavy, so these shares needn't show which atom is held most loosely.", "A separate calculation of its harmonic spectrum, by frozen waves, found no imaginary mode at its own wavevectors.", "The remaining notes are on the crystal's structure and ground state.", "Without a U, the gap in r²SCAN of a compound with moments on an open d shell can be several times too narrow."]}, "run_times": {"this_property": ["Drawing of randomly displaced supercells: 1 s on 4 vCPUs (AMD EPYC).", "r²SCAN single point, 94 runs (spin-polarised): from 11 s (36 atoms, 2×2×2 k-mesh) to 2.1 min (60 atoms, 2×2×2 k-mesh) on 16 vCPUs, summing to 67 min.", "PBEsol+U single point, 3 runs (12 atoms, spin-polarised): from 11 s (54 k-points) to 18 s (250 k-points) on 4 vCPUs, summing to 47 s.", "PBEsol+U relaxation (12 atoms, 5×5×5 k-mesh, spin-polarised, 5 steps): 32 s on 4 vCPUs (Intel Xeon).", "PBEsol+U single point with band energies, 2 runs (12 atoms, 250 k-points, spin-polarised): 12 s (bands at 57 k-points) and 19 s (bands at 49 k-points) on 16 vCPUs.", "PBEsol+U single point with band energies, 2 runs (12 atoms, 250 k-points, spin-polarised): 33 s (bands at 42 k-points) and 35 s (bands at 45 k-points) on 4 vCPUs (AMD EPYC).", "PBEsol+U DFPT permittivity and Born charges with their ground state (12 atoms, 5×5×5 k-mesh, further k-points of its own for the field's response, spin-polarised): 83 s on 16 vCPUs (AMD EPYC).", "phono3py and FourPhonon, phonon Boltzmann transport with three-phonon scattering and randomly sampled four-phonon processes, after a fit of force constants to given forces (12 atoms, 729 three-phonon q-points): 85 s on 16 vCPUs (Intel Xeon).", "Together these used 19 vCPU-hours."]}}